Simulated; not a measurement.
{"formula": "Y2Co2Al", "space_group": "Immm", "property": "Bader charges", "method": {"name": "r²SCAN, with Bader's analysis of the density", "program": "our DFT code", "known_error": "In our tests on over 100 crystals, our DFT code's and VASP's mean charges of an element differed by 0.01 e in the median, and by about 0.3 e at most, in perchlorates, where our DFT code's match a calculation with all the electrons."}, "notes": ["A Bader charge is not an oxidation state: in a salt it's usually smaller, and in an alloy it also counts how the atoms share the space.", "Our own script averages the atoms' charges, and gives any maximum of the density on a bond between two like atoms of a non-metal or metalloid to those atoms.", "Electrons between the atoms, as in an electride, count as an atom's unless the density has a maximum there.", "The remaining notes are on the crystal's structure and ground state.", "r²SCAN puts the magnetic metals Cr, Fe and Co too low in energy beside many of their compounds, so one that has been made can seem unstable, most of all where that element is among its competing phases.", "r²SCAN can give a metal moments that are too large, or that the real one lacks, and can choose the wrong order."], "caution": "The crystal's structure or ground state is in some doubt; see the notes after the results.", "structure": {"cell": {"a": 4.267, "b": 5.098, "c": 8.788}, "sites": [["Y", "4i", 0, 0, 0.3042], ["Co", "4g", 0, 0.2652, 0], ["Al", "2b", 0, 0.5, 0.5]], "relaxed_in": "r²SCAN", "starting_structure": "a calculated one, made by putting other elements into a structure from the Materials Project or the Crystallography Open Database and relaxing it with the learned potential PET-OMat"}, "values": {"mean_charges_e": {"Y": 1.51, "Co": -1.62, "Al": 0.23}, "mean_basin_volumes_Å3": {"Y": 16.5, "Co": 22.7, "Al": 17.2}}, "ground_state": {"method": "r²SCAN", "program": "our DFT code", "energy_above_hull_meV_per_atom": 8, "magnetic_order": "ferromagnetic", "kind_of_order_is_decided_in_this_method": false}, "notes_on_the_results": {"notes": ["The remaining notes are on the crystal's structure and ground state.", "The magnetic order is undecided, since the lowest states are too close to rank with confidence."]}, "run_times": {"this_property": ["Our DFT code, r²SCAN single point with Bader charges (5 atoms, 960 k-points, spin-polarised): 79 s on 4 vCPUs (AMD EPYC)."]}}